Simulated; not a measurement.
{"formula": "Au3In2", "space_group": "P-3m1", "property": "core-level shift in X-ray photoemission", "of": {"line": "Au 4f", "reference": "gold, in space group 225"}, "method": {"name": "r²SCAN without spin–orbit coupling, with a core electron lifted to the Fermi level on one atom in a supercell of 40 atoms, and the valence electrons relaxed (ΔSCF). Our own script subtracts the reference crystal's result", "program": "VASP 6.6.1", "known_error": "In our tests on 43 lines of metals it missed the measured shifts by 0.3 eV on average, and Pd's and Pt's in intermetallics were about 0.6 too high."}, "notes": ["The sites of Au are numbered as the structure lists them, and a value without a site is the mean over its atoms.", "A positive shift is a higher binding energy than the reference's. The initial-state part is from the level's depth in the ground state, and the screening part is positive where the hole is screened less well than in the reference. Satellites, vibrations and surfaces are left out.", "The level's depth is from the crystal's own cell, and the screening part from two runs of the supercell with the same settings, with the hole and without. There the hole's atom is a species of its own, and the others may have softer PAW files.", "The reference was calculated at its measured structure."], "values": {"binding_energy_from_the_fermi_level_eV": 84.54, "binding_energy_shift_eV": 0.54, "initial_state_part_eV": 0.47, "screening_part_eV": 0.07, "binding_energy_from_the_fermi_level_by_site_eV": {"Au1": 84.11, "Au2": 84.75}, "binding_energy_shift_by_site_eV": {"Au1": 0.11, "Au2": 0.75}, "initial_state_part_by_site_eV": {"Au1": 0.0, "Au2": 0.71}, "screening_part_by_site_eV": {"Au1": 0.11, "Au2": 0.04}, "counted_from": "the Fermi level", "reference_counted_from": "the Fermi level"}, "structure": {"cell": {"a": 4.62, "c": 5.736}, "sites": [["Au", "1a", 0, 0, 0], ["Au", "2d", "1/3", "2/3", 0.1941], ["In", "2d", "1/3", "2/3", 0.6788]], "relaxed_in": "r²SCAN", "starting_structure": "a calculated one from the Materials Project"}, "ground_state": {"method": "r²SCAN", "program": "our DFT code", "energy_above_hull_meV_per_atom": 7, "magnetic_order": "none"}, "run_times": {"this_property": ["VASP, r²SCAN ground state with its core levels, 2 runs: 14 s (1 atom, 23×23×23 k-mesh) and 65 s (5 atoms, 972 k-points) on 16 vCPUs (AMD EPYC).", "VASP, r²SCAN ΔSCF core-level binding energy from a ground state and a core-hole run, 3 runs: from 2.1 min (27 atoms, 4×4×4 k-mesh) to 4.5 min (40 atoms, 36 k-points) on 16 vCPUs, summing to 11 min.", "Together these used 3.2 vCPU-hours.", "Its runs, timed or not, include those on its reference."]}}